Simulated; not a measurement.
{"formula": "LaRh6GeSb3", "space_group": "P-6m2", "property": "plasma frequency and Fermi velocity", "method": {"name": "r²SCAN", "program": "The DFT code and BoltzTraP2 26.3.1", "known_error": "In our tests on 28 metals, its plasma frequencies missed the measured ones by 13% in the median and were mostly too high, most of all in the magnets Fe and FeSn, at 1.7 and 2.6 times the measured."}, "notes": ["BoltzTraP2 interpolated the bands from 612 irreducible k-points. The sums over the Fermi surface are at 300 K, without spin–orbit coupling. The plasma frequency is Drude's, unscreened. All electrons are taken to have one mean free path λ, which isn't calculated. Correlations that make electrons heavier are left out."], "values": {"plasma_frequency_eV": 3.26, "rms_fermi_velocity_1e5_m_per_s": 3.7, "resistivity_times_mean_free_path_1e-16_ohm_m2": 18.7, "lowest_plasma_frequency_eV": 3.1, "highest_plasma_frequency_eV": 3.34, "resistivity_times_mean_free_path_along_best_axis_1e-16_ohm_m2": 18.1, "resistivity_times_mean_free_path_along_worst_axis_1e-16_ohm_m2": 20.1}, "structure": {"cell": {"a": 7.479, "c": 4.024}, "sites": [["La", "1a", 0, 0, 0], ["Rh", "3j", 0.529, 0.471, 0], ["Rh", "3k", 0.207, 0.793, 0.5], ["Ge", "1c", "1/3", "2/3", 0], ["Sb", "3k", 0.807, 0.193, 0.5]], "relaxed_in": "r²SCAN", "starting_structure": "a calculated one from the Open Quantum Materials Database"}, "ground_state": {"method": "r²SCAN", "program": "dft", "energy_above_hull_meV_per_atom": 13, "magnetic_order": "none"}, "notes_on_the_results": {"notes": ["The plasma frequency is 3.34 eV in the ab plane and 3.10 along c, with a root mean square of 3.26. On their own k-mesh, these sums have 0.53 states per eV and atom at the Fermi level.", "The resistivity times λ is 18.1 × 10⁻¹⁶ Ω m² in the ab plane and 20.1 along c, with a harmonic mean of 18.7."]}, "run_times": {"this_property": ["r²SCAN single point with band energies (11 atoms, 270 k-points, bands at 56 k-points): 27 s on 4 vCPUs (Intel Xeon).", "r²SCAN single point with band energies, 6 runs (11 atoms, 270 k-points): from 17 s (bands at 108 k-points) to 50 s (bands at 612 k-points) on 16 vCPUs (AMD EPYC), summing to 3.3 min.", "BoltzTraP2, band interpolation and Boltzmann transport, 4 runs (11 atoms, 4 bands): from 3 s (56 irreducible k-points) to 7 s (612 irreducible k-points) on 4 vCPUs (AMD EPYC), summing to 16 s.", "Together these used 56 vCPU-minutes."]}}